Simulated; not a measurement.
{"formula": "Nd2Ni2Al", "space_group": "Immm", "property": "plasma frequency and Fermi velocity", "method": {"name": "r²SCAN", "program": "Our DFT code and BoltzTraP2 26.3.1", "known_error": "In our tests on 28 metals, its plasma frequencies missed the measured ones by 13% in the median and were mostly too high, most of all in the magnets Fe and FeSn, at 1.7 and 2.6 times the measured."}, "notes": ["BoltzTraP2 interpolated the bands from 331 irreducible k-points. The sums over the Fermi surface are at 300 K, without spin–orbit coupling. The plasma frequency is Drude's, unscreened. All electrons are taken to have one mean free path λ, which isn't calculated. Correlations that make electrons heavier are left out.", "The remaining notes are on the crystal's structure and ground state.", "Nd is calculated as trivalent, with its 4f electrons held in the core, so their moment and levels are left out. Its PAW file is pslibrary's, regenerated with an added f projector that was set by agreement with VASP."], "values": {"plasma_frequency_eV": 3.69, "rms_fermi_velocity_1e5_m_per_s": 3.9, "resistivity_times_mean_free_path_1e-16_ohm_m2": 14.9, "lowest_plasma_frequency_eV": 3.26, "highest_plasma_frequency_eV": 4.0, "resistivity_times_mean_free_path_along_best_axis_1e-16_ohm_m2": 14.0, "resistivity_times_mean_free_path_along_worst_axis_1e-16_ohm_m2": 16.7}, "structure": {"cell": {"a": 4.252, "b": 5.459, "c": 8.619}, "sites": [["Nd", "4i", 0, 0, 0.2997], ["Ni", "4g", 0, 0.2578, 0], ["Al", "2b", 0, 0.5, 0.5]], "relaxed_in": "r²SCAN", "starting_structure": "a calculated one from the Materials Project"}, "ground_state": {"method": "r²SCAN", "program": "our DFT code", "energy_above_hull_meV_per_atom": 3, "magnetic_order_without_4f_moments": "none"}, "notes_on_the_results": {"notes": ["The plasma frequency is 4.00 eV along a, 3.76 along c and 3.26 along b, with a root mean square of 3.69.", "The resistivity times λ is 14.0 × 10⁻¹⁶ Ω m² along c, 14.3 along a and 16.7 along b, with a harmonic mean of 14.9."]}, "run_times": {"this_property": ["Our DFT code, r²SCAN single point with band energies, 3 runs (5 atoms, 480 k-points): from 13 s (bands at 130 k-points) to 16 s (bands at 320 k-points) on 4 vCPUs (AMD EPYC), summing to 45 s.", "BoltzTraP2, band interpolation and Boltzmann transport, 2 runs (5 atoms, 6 bands): 5 s (130 irreducible k-points) and 5 s (331 irreducible k-points) on 4 vCPUs.", "Together these used 3.7 vCPU-minutes."]}}